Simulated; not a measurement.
{"formula": "C13H10Cl2O3S", "space_group": "P-1", "property": "Bader charges", "method": {"name": "r²SCAN+rVV10, with Bader's analysis of the density", "program": "our DFT code", "known_error": "In our tests on over 100 crystals, our DFT code's and VASP's mean charges of an element differed by 0.01 e in the median, and by about 0.3 e at most, in perchlorates, where our DFT code's match a calculation with all the electrons."}, "notes": ["Sites are numbered by element in the order of the structure's list, and are given only where an element's atoms differ by 0.05 e or more.", "A Bader charge is not an oxidation state: in a salt it's usually smaller, and in an alloy it also counts how the atoms share the space.", "Our own script averages the atoms' charges, and gives any maximum of the density on a bond between two like atoms of a non-metal or metalloid to those atoms.", "The remaining notes are on the crystal's structure and ground state.", "In a crystal of molecules, the gap in r²SCAN+rVV10 was typically 35 to 45% narrower than by G₀W₀ in our tests."], "values": {"mean_charges_e": {"C": 0.03, "H": 0.08, "O": -1.32, "S": 3.17, "Cl": -0.22}, "charges_of_unlike_sites_e": {"C1": 0.0, "C2": -0.02, "C3": -0.02, "C4": -0.01, "C5": -0.02, "C6": -0.22, "C7": 0.06, "C8": -0.01, "C9": 0.03, "C10": 0.07, "C11": 0.02, "C12": 0.09, "C13": 0.49, "H1": 0.09, "H2": 0.03, "H3": 0.06, "H4": 0.08, "H5": 0.04, "H6": 0.09, "H7": 0.06, "H8": 0.14, "H9": 0.12, "H10": 0.1, "O1": -1.37, "O2": -1.37, "O3": -1.22}, "mean_basin_volumes_Å3": {"C": 10.3, "H": 6.4, "O": 17.1, "S": 5.8, "Cl": 29.9}}, "structure": {"cell": {"a": 7.712, "b": 8.33, "c": 10.471, "alpha": 99.31, "beta": 94.83, "gamma": 105}, "sites": [["C", "2i", 0.0404, 0.2664, 0.0576], ["C", "2i", 0.0476, 0.5975, 0.7459], ["C", "2i", 0.0721, 0.3287, 0.1922], ["C", "2i", 0.1147, 0.7198, 0.0139], ["C", "2i", 0.1726, 0.1892, 0.9924], ["C", "2i", 0.2005, 0.5843, 0.8202], ["C", "2i", 0.2427, 0.913, 0.4534], ["C", "2i", 0.2361, 0.6455, 0.9543], ["C", "2i", 0.2672, 0.7577, 0.4006], ["C", "2i", 0.3018, 0.9885, 0.5833], ["C", "2i", 0.3481, 0.6735, 0.4812], ["C", "2i", 0.3837, 0.9034, 0.6625], ["C", "2i", 0.4045, 0.7449, 0.612], ["H", "2i", 0.0231, 0.5497, 0.6416], ["H", "2i", 0.1165, 0.1204, 0.8937], ["H", "2i", 0.1406, 0.7697, 0.1179], ["H", "2i", 0.1924, 0.3192, 0.2483], ["H", "2i", 0.2151, 0.103, 0.0485], ["H", "2i", 0.2245, 0.7026, 0.2984], ["H", "2i", 0.2949, 0.2878, 0.986], ["H", "2i", 0.2852, 0.1114, 0.6218], ["H", "2i", 0.3554, 0.6342, 1.0106], ["H", "2i", 0.3669, 0.5512, 0.4435], ["O", "2i", 0.2588, 0.3813, 0.6235], ["O", "2i", 0.4769, 0.4531, 0.8271], ["O", "2i", 0.486, 0.6618, 0.6935], ["S", "2i", 0.3537, 0.4986, 0.7393], ["Cl", "2i", 0.1379, 0.0182, 0.3549], ["Cl", "2i", 0.4629, 0.9969, 0.8233]], "relaxed_in": "r²SCAN+rVV10", "starting_structure": "a measured one from the Crystallography Open Database"}, "ground_state": {"method": "r²SCAN+rVV10", "program": "our DFT code", "energy_above_hull_meV_per_atom": 261, "magnetic_order": "none"}, "run_times": {"this_property": ["Our DFT code, r²SCAN+rVV10 single point with Bader charges (58 atoms, 75 k-points): 41 s on 16 vCPUs (AMD EPYC)."]}}